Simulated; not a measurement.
{"formula": "NaIn2NpBr6", "space_group": "R3", "property": "relaxed structure and formation energy", "method": {"name": "r²SCAN+rVV10", "program": "dft", "known_error": "On compounds of Pa to Cm in our tests, with or without rVV10, it missed over 50 measured formation enthalpies by 0.07 to 0.08 eV per atom and 147 volumes by 2.2% on average."}, "notes": ["A learned potential took the relaxation's first steps, and DFT finished it. No distortion of lower symmetry was looked for, except any that an order of spins or orbitals brings, so the crystal may be unstable against one.", "The values with spin–orbit coupling rest on a further run, with no atom moved and the spins started along c. All the others leave it out. With Pa to Cm we haven't tested the coupling's effect on the formation energy against measurement, and it can differ much between functionals and between programs.", "The hull is built from a list of measured and predicted phases of these elements, in the same method. Most of those were relaxed by a learned potential and then loosely by DFT, which in a few left the potential's cell as it was.", "In our tests the cohesive energies of Th to Cm missed by up to 1 eV per atom.", "A label such as In1 counts that element's sites, in the structure's order.", "The formation energy is relative to bcc Na, fcc In, α-Np and solid Br₂.", "Our list of phases has no other structure of this formula, so none was compared.", "A partly filled 5f shell has several states in r²SCAN, and a calculation can end in one that is up to 0.1 eV per atom above the lowest, with another gap and another ranking of the magnetic orders.", "The moments on neptunium are the spins alone, without the orbital moment, which opposes the spin and is usually as large or larger. The real moments on neptunium, and their order, may be quite different, or they may vanish.", "Neptunium has no stable isotope, so this crystal is radioactive.", "r²SCAN+rVV10 can choose the wrong magnetic order, or give one to a crystal that really has none."], "caution": "Some of these results are doubtful; see the notes after them.", "values": {"formation_energy_eV_per_atom": -1.38, "energy_above_hull_meV_per_atom": 61, "cohesive_energy_eV_per_atom": 3.4, "band_gap_eV": 1.88, "gap_is_direct": false, "least_direct_gap_eV": 1.91, "density_g_per_cm3": 4.63, "volume_Å3_per_atom": 34.73, "magnetic_order": "ferromagnetic", "kind_of_order_is_decided_in_this_method": false, "net_moment_μB_per_formula_unit": 4.0, "formation_energy_with_spin_orbit_eV_per_atom": -1.352, "band_gap_with_spin_orbit_eV": 1.81, "dimensions_of_bonding": 3, "is_polar": true, "nearest_neighbours_Å": {"Np–Br": 2.87, "Na–Br": 2.88, "In–Br": 3.28}, "neighbours": {"Na": "6 Br (3 at 2.88 and 3 at 2.95 Å) [NaBr₆ octahedron, angles 85 to 102°]", "In1": "6 Br (3 at 3.31 and 3 at 3.33 Å)", "In2": "6 Br (3 at 3.28 and 3 at 3.34 Å)", "Np": "6 Br (3 at 2.87 and 3 at 2.90 Å) [NpBr₆ octahedron, angles 84 to 96°]", "Br1": "1 Np at 2.87 Å, 1 Na at 2.95 Å and 2 In at 3.33 and 3.34 Å", "Br2": "1 Na at 2.88 Å, 1 Np at 2.90 Å and 2 In at 3.28 and 3.31 Å"}, "lowest_mixture_of_other_formulas": [{"formula": "In2NpBr5", "space_group": "Pnma", "share_of_atoms": 0.8, "formation_energy_eV_per_atom": -1.352, "structure_is_from": "Alexandria"}, {"formula": "NaBr", "space_group": "Fm-3m", "share_of_atoms": 0.2, "formation_energy_eV_per_atom": -1.8, "structure_is_from": "the Materials Project"}], "energy_above_that_mixture_meV_per_atom": 61}, "structure": {"cell": {"a": 7.923, "c": 19.165}, "sites": [["Na", "3a", 0, 0, 0], ["In", "3a", 0, 0, 0.2196], ["In", "3a", 0, 0, 0.7252], ["Np", "3a", 0, 0, 0.5051], ["Br", "9b", 0.0102, 0.5926, 0.7615], ["Br", "9b", 0.0259, 0.4138, 0.2674]], "relaxed_in": "r²SCAN+rVV10", "before_relaxation": {"source": "a calculated one from the Alexandria database", "space_group": "R3", "cell": {"a": 7.977, "c": 20.315}, "sites": [["Na", "3a", 0, 0, 0], ["In", "3a", 0, 0, 0.2089], ["In", "3a", 0, 0, 0.7123], ["Np", "3a", 0, 0, 0.505], ["Br", "9b", 0.0023, 0.5912, 0.7619], ["Br", "9b", 0.0263, 0.4127, 0.2619]]}}, "notes_on_the_results": {"notes": ["Through its 6 Br, Na shares a face with 1 In, edges with 3 In, and corners with 3 In and 6 Np. Through its 6 Br, In1 shares a face with 1 Na, edges with 3 Np, and corners with 3 Na and 6 In (In–Br–In 111 to 118°). Through its 6 Br, In2 shares a face with 1 Np, edges with 3 Na, and corners with 6 In (In–Br–In 111 to 118°) and 3 Np. Through its 6 Br, Np shares a face with 1 In, edges with 3 In, and corners with 6 Na and 3 In.", "The magnetic order is undecided, since the lowest states are too close to rank with confidence. The spins lie 7.9 Å or more apart and hardly couple, so they would be paramagnetic at all but the lowest temperatures.", "The band gap is indirect, from Γ to the zone-boundary point k = (0, 0, 1.5). Both edges of the gap belong to the majority spin. The least direct gap within one spin lies at the zone-boundary point k = (0.5, 0, 0.5). r²SCAN puts the filled 5f levels of neptunium too high and the empty ones too low, so the real gap may be much wider than r²SCAN's, as it was by 1.5 to 2 eV in our tests of three dioxides. Here k is in the reciprocal axes of the conventional cell."]}, "run_times": {"relaxation_and_ground_state": ["The learned potential PET-OMat, first guess at the structure, which DFT may not use (10 atoms): 7 s on 4 vCPUs (AMD EPYC).", "r²SCAN+rVV10 single point, 3 runs (10 atoms, spin-polarised): from 91 s (3×3×3 k-mesh, light settings) to 4.4 min (3×3×3 k-mesh) on 4 vCPUs, summing to 9.4 min.", "r²SCAN+rVV10 single point, 3 runs (20 atoms, 16 k-points, spin-polarised, light settings): 51 s to 4.1 min each on 16 vCPUs, summing to 5.9 min.", "r²SCAN+rVV10 relaxation, 4 runs (spin-polarised): from 2.6 min (10 atoms, 128 k-points, 2 steps) to 12 min (20 atoms, 64 k-points, 2 steps) on 16 vCPUs (Intel Xeon), summing to 20 min.", "r²SCAN+rVV10 single point with band energies, 2 runs (10 atoms, 128 k-points, spin-polarised): 45 s (bands at 46 k-points) and 2.0 min (bands at 37 k-points) on 16 vCPUs.", "r²SCAN+rVV10 single point with band energies (10 atoms, 16 k-points, bands at 13 k-points, spin-polarised): 3.6 min on 4 vCPUs (Intel Xeon).", "r²SCAN+rVV10+SOC single point with band energies (10 atoms, 16 k-points, bands at 13 k-points): 2.3 min on 16 vCPUs (Intel Xeon).", "Together these used 9.2 vCPU-hours."]}}